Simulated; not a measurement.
{"title": "H₂(g) + F* → H* + HF(g), at a surface Si atom on F-covered Si(001)-2×1", "sort": "exchange with a surface group", "process": "epitaxy on Si from the vapour, or its doping, pretreatment or contamination", "equation": "H₂(g) + F* → H* + HF(g)", "surface": "F-covered Si(001)-2×1: rows of dimers, eight to a cell. Each dangling bond bears F. The site is a surface Si atom. In the equation, * marks a group on the surface.", "molecules": ["hydrogen"], "series": [{"series": "exchange with a surface group, as the crystal changes (reaction: H₂(g) + F* → H* + HF(g); face: (001)-2×1; cover of the other sites: F)", "what_changes": "the crystal", "here": "Si, at a surface Si atom"}, {"series": "exchange with a surface group, as the face changes (reaction: H₂(g) + F* → H* + HF(g); crystal: Si; cover of the other sites: F; at a surface Si atom)", "what_changes": "the face", "here": "(001)-2×1"}], "method": {"slab": "The slab has 7 atomic layers, and was built at the bulk's r²SCAN+rVV10 lattice constants. Its lowest two layers are held, as is the underside's ending of H. The top's reconstruction and cover were chosen, and weren't tested against others. For this record DFT relaxed all but the 64 held atoms of the slab's 160 (Si₁₁₂H₃₂F₁₆), in a periodic cell of 15.37 by 15.37 Å at 90° (2.36 nm²) that is 27.5 Å high.", "dft": "Plane-wave PAW DFT in our DFT code, with a cutoff of 570 eV (around which the plane waves fade out), the single k-point (0.25, 0.25), Gaussian smearing of 0.02 eV and a dipole correction. Each gas is one molecule in a box, at the same cutoff. Structures were converged on r²SCAN+rVV10's own forces, to 0.03 eV/Å unless a doubt says otherwise, by our optimiser, in which a learned potential only chooses the next point. Each energy is then a single point with a search for lower electronic states, magnetic ones included. The values in HSE06-D3(BJ), rev-vdW-DF2, RPBE and ωB97M-V are such single points on r²SCAN+rVV10's structures, and not those methods' own minima or saddles. RPBE has no dispersion term, so can put a state that dispersion binds, as it does a large adsorbed molecule, far too high.", "search": "Paths were searched with the potential PET-MAD (PET-MAD-S 1.6, learned from r²SCAN without spin), with D3(BJ) added. From 1 choice of reacting atoms it relaxed 98 poses with the bonds half made, tried to climb from 4 of them to saddles, and drove the bonds from 10 other starts, and found 14 paths, repeats included. 2 of the lowest paths were then tried in DFT. The record gives one that runs downhill from the gas if there is one, and otherwise the lowest, preferring those without side reactions. Each saddle has a negative curvature in DFT, and was followed down on both sides. A lower path, or another reaction altogether, may exist. Any barrier between the gas and the path's start wasn't searched for in DFT.", "clusters": "A value “on a cluster” is the slab's in ωB97M-V, plus the named method's less ωB97M-V's on H11FSi4, which is cut from each structure around the reacting atoms, with H on its 9 cut bonds. A gas is its own cluster. Those runs are our DFT code's, all-electron and scalar-relativistic, with the functionals in x2c-TZVPPall with added diffuse functions, and with no counterpoise correction. CCSD(T) is on restricted Hartree–Fock orbitals, with a frozen core and frozen natural orbitals, in x2c-TZVPPall, and MP2 adds the step to x2c-QZVPPall with diffuse functions, without extrapolating. Whatever the cluster leaves out, such as most of a molecule's binding by dispersion, stays the hybrid's. As a test of the cut, the change from r²SCAN+rVV10 to ωB97M-V in the barrier differs by 0.00 eV between cluster and slab, or 0% of that value.", "zero_point_terms": "They are harmonic, from the vibrations of 7 atoms at and around the reacting bonds, with all the others held. Each is for r²SCAN+rVV10's own states, and needn't suit a method whose value is between others.", "warnings": "The optimiser's points go through the program's interface for dynamics, which can warn of a trajectory's energy whenever the search jumps to an unrelated structure. A real change of electronic state at a given structure shows against its single point, and is then listed as a doubt."}, "known_errors": ["This sort of step hasn't been checked against measurements. Where 17 of our saddles' energies from the gas were set against experiments, mostly for small molecules on silicon and metals, r²SCAN+rVV10 was off by 0.38 eV on average (70% of their mean size), and too low in 16. On the same structures the error was 0.30 eV (55%) in rev-vdW-DF2, 0.28 eV (51%) in RPBE.", "In 94 random steps of this kind, a second search with two to four times the tries found a path more than 0.1 eV lower, or one with no barrier, in 6, where barriers averaged 1.0 eV. Six slower ones hadn't ended, and neither search can find a mechanism that wasn't among its routes.", "On our structures, mostly of non-metals, VASP's single points repeated 133 of r²SCAN+rVV10's barriers to 0.008 eV on average (1% of their mean size), and 159 reaction energies to 0.012 eV (1%). A finer k-mesh moved such values by under 0.01 eV on average (under 1%), and by 0.17 eV at most.", "Energies are electronic ones, extrapolated to no smearing, with no zero-point, thermal or entropy terms and no spin–orbit coupling. They hold for this slab and coverage, and the slab's size wasn't varied for this case."], "reacting_bonds": {"site_and_mechanism": "the two bonds swap partners", "bonds_to_form": ["H161–Si11", "H162–F159"], "bonds_to_break": ["H161–H162", "Si11–F159"]}, "outcome": "One saddle was found on the path.", "values": [{"quantity": "barrier", "definition": "The energy of the saddle less that of the path's start.", "eV": {"r²SCAN+rVV10": 2.05, "CCSD(T) on a cluster": 2.31, "HSE06-D3(BJ)": 2.05, "rev-vdW-DF2": 1.97, "RPBE": 2.06, "ωB97M-V": 2.18}, "agreement": "The slab's 4 methods with dispersion span 0.21 eV, or 10% of r²SCAN+rVV10's value.", "zero_point_term_to_add_eV": {"r²SCAN+rVV10": 0.01}}, {"quantity": "saddle's energy from the gas", "definition": "The energy of the saddle less that of the reactants apart. It's negative where the saddle lies below the gas's level.", "eV": {"r²SCAN+rVV10": 1.98, "CCSD(T) on a cluster": 2.23, "HSE06-D3(BJ)": 1.98, "rev-vdW-DF2": 1.91, "RPBE": 2.12, "ωB97M-V": 2.1}, "agreement": "The slab's 4 methods with dispersion agree on the sign, and span 0.19 eV, or 10% of r²SCAN+rVV10's value. RPBE, without dispersion, has the same sign as r²SCAN+rVV10.", "zero_point_term_to_add_eV": {"r²SCAN+rVV10": 0.08}}, {"quantity": "reverse barrier", "definition": "The energy of the saddle less that of the path's end.", "eV": {"r²SCAN+rVV10": 1.44, "CCSD(T) on a cluster": 1.79, "HSE06-D3(BJ)": 1.53, "rev-vdW-DF2": 1.34, "RPBE": 1.37, "ωB97M-V": 1.65}, "agreement": "The slab's 4 methods with dispersion span 0.31 eV, or 22% of r²SCAN+rVV10's value.", "zero_point_term_to_add_eV": {"r²SCAN+rVV10": -0.07}}, {"quantity": "largest rise", "definition": "Each method's own largest rise from one state to a later one, between the reactants and the products, among the states that it calculated. In r²SCAN+rVV10 it's from the path's start to the saddle.", "eV": {"r²SCAN+rVV10": 2.05, "CCSD(T) on a cluster": 2.31, "HSE06-D3(BJ)": 2.05, "rev-vdW-DF2": 1.97, "RPBE": 2.12, "ωB97M-V": 2.18}, "agreement": "The slab's 4 methods with dispersion span 0.21 eV, or 10% of r²SCAN+rVV10's value.", "zero_point_term_to_add_eV": {"r²SCAN+rVV10": 0.01}}, {"quantity": "adsorption energy", "definition": "The energy of the path's start less that of the reactants apart. It's negative where the gas binds, before it reacts. Only places near the reacting sites were searched.", "eV": {"r²SCAN+rVV10": -0.07, "CCSD(T) on a cluster": -0.08, "HSE06-D3(BJ)": -0.08, "rev-vdW-DF2": -0.06, "RPBE": 0.06, "ωB97M-V": -0.08}, "agreement": "The slab's 4 methods with dispersion agree on the sign, and span 0.02 eV. RPBE, without dispersion, has the opposite sign to r²SCAN+rVV10.", "zero_point_term_to_add_eV": {"r²SCAN+rVV10": 0.07}}, {"quantity": "reaction energy", "definition": "The energy of the products apart less that of the reactants apart. It's negative where the step releases energy. The surface after was relaxed from this path's end, and may not be in its lowest form.", "eV": {"r²SCAN+rVV10": 0.93, "CCSD(T) on a cluster": 0.81, "HSE06-D3(BJ)": 0.75, "rev-vdW-DF2": 0.89, "RPBE": 0.75, "ωB97M-V": 0.84}, "agreement": "The slab's 4 methods with dispersion agree on the sign, and span 0.18 eV, or 19% of r²SCAN+rVV10's value. RPBE, without dispersion, has the same sign as r²SCAN+rVV10.", "zero_point_term_to_add_eV": {"r²SCAN+rVV10": 0.12}}, {"quantity": "reaction energy before anything leaves", "definition": "The energy of the path's end less that of the reactants apart.", "eV": {"r²SCAN+rVV10": 0.54, "CCSD(T) on a cluster": 0.44, "HSE06-D3(BJ)": 0.44, "rev-vdW-DF2": 0.57, "RPBE": 0.74, "ωB97M-V": 0.45}, "agreement": "The slab's 4 methods with dispersion agree on the sign, and span 0.13 eV, or 24% of r²SCAN+rVV10's value. RPBE, without dispersion, has the same sign as r²SCAN+rVV10.", "zero_point_term_to_add_eV": {"r²SCAN+rVV10": 0.16}}, {"quantity": "desorption energy of what leaves", "definition": "The energy of the products apart less that of the path's end. It includes the surface's relaxation afterwards, and no barrier to it was searched for.", "eV": {"r²SCAN+rVV10": 0.4, "CCSD(T) on a cluster": 0.37, "HSE06-D3(BJ)": 0.3, "rev-vdW-DF2": 0.32, "RPBE": 0.01, "ωB97M-V": 0.39}, "agreement": "The slab's 4 methods with dispersion agree on the sign, and span 0.10 eV, or 25% of r²SCAN+rVV10's value.", "zero_point_term_to_add_eV": {"r²SCAN+rVV10": -0.04}}], "rate_constants": {"about": "log₁₀ of rates in s⁻¹ over one saddle at one site, by harmonic transition-state theory. Each takes its method's energies, and r²SCAN+rVV10's quantum vibrations of the atoms that the zero-point terms cover, with those under 50 cm⁻¹ raised to that. The spread is that of the methods with dispersion. It isn't the whole error, since tunnelling, other paths, anharmonic motion and the other atoms' entropy are left out. None is given where a barrier is too low for the theory, or from a molecule that the method binds by under 3kT. They haven't been checked against measurements, and aren't rates of growth or etching.", "tables": [{"of": "From the gas over the saddle. It's for a free site and an ideal gas at 1 Torr, and holds while adsorbed molecules mostly desorb again. None is given where they would mostly fill the site.", "rates": [{"celsius": 400, "log10_per_second": {"r²SCAN+rVV10": -10.9, "CCSD(T) on a cluster": -12.8, "HSE06-D3(BJ)": -10.9, "rev-vdW-DF2": -10.4, "RPBE": -12.0, "ωB97M-V": -11.8}, "spread_in_decades": 2.4}, {"celsius": 600, "log10_per_second": {"r²SCAN+rVV10": -7.5, "CCSD(T) on a cluster": -8.9, "HSE06-D3(BJ)": -7.4, "rev-vdW-DF2": -7.1, "RPBE": -8.3, "ωB97M-V": -8.1}, "spread_in_decades": 1.8}, {"celsius": 800, "log10_per_second": {"r²SCAN+rVV10": -5.3, "CCSD(T) on a cluster": -6.5, "HSE06-D3(BJ)": -5.3, "rev-vdW-DF2": -4.9, "RPBE": -5.9, "ωB97M-V": -5.8}, "spread_in_decades": 1.6}, {"celsius": 1000, "log10_per_second": {"r²SCAN+rVV10": -3.8, "CCSD(T) on a cluster": -4.7, "HSE06-D3(BJ)": -3.7, "rev-vdW-DF2": -3.5, "RPBE": -4.3, "ωB97M-V": -4.2}, "spread_in_decades": 1.2}]}, {"of": "Backwards from the path's end over the saddle. The molecule can desorb instead, so this doesn't rank gases by how readily they react.", "rates": [{"celsius": 400, "log10_per_second": {"r²SCAN+rVV10": 1.5, "CCSD(T) on a cluster": -1.1, "HSE06-D3(BJ)": 0.8, "rev-vdW-DF2": 2.2, "RPBE": null, "ωB97M-V": -0.1}, "spread_in_decades": 3.3}, {"celsius": 600, "log10_per_second": {"r²SCAN+rVV10": 3.8, "CCSD(T) on a cluster": 1.8, "HSE06-D3(BJ)": 3.2, "rev-vdW-DF2": 4.3, "RPBE": null, "ωB97M-V": 2.5}, "spread_in_decades": 2.5}, {"celsius": 800, "log10_per_second": {"r²SCAN+rVV10": 5.2, "CCSD(T) on a cluster": 3.6, "HSE06-D3(BJ)": null, "rev-vdW-DF2": 5.7, "RPBE": null, "ωB97M-V": 4.2}}, {"celsius": 1000, "log10_per_second": {"r²SCAN+rVV10": 6.2, "CCSD(T) on a cluster": 4.8, "HSE06-D3(BJ)": null, "rev-vdW-DF2": null, "RPBE": null, "ωB97M-V": 5.4}}]}]}, "states": {"about": "All of these are r²SCAN+rVV10's, unless a key names another method. An atom's number is its place in the cell, and a bonded neighbour is any atom within about 1.3 times the sum of the covalent radii, which at a saddle can be a mere contact. Energies count from the surface before the step, with any arriving gas far away. An imaginary wavenumber is from DFT's curvature along a direction that the optimiser's model gave, so its size is a lower limit. Stiff vibrations are the harmonic ones above 1300 cm⁻¹, of the atoms around the reacting bonds alone. Bader's charges are left out where their basins were doubtful, and on a slab with covalent bonds between like atoms, where their signs can mislead. Löwdin's are on another scale, and are too positive by the electrons that their orbitals miss, as their mean shows. A slab's gap and edges are those of the whole thin slab at its k-points, surface states and underside included, so they aren't the material's own. Those points omit Γ, so they can overstate even the slab's gap, and serve only to compare states. Where a molecule has no bound empty level, its LUMO is a state of its box. The dipole is the whole cell's, and is positive where its positive end is on top.", "in_order": [{"state": "the surface before the step", "is": "a minimum", "lengths_Å": {"Si11–F159": 1.6}, "bonded_neighbours_Å": {"Si11": "F159 1.60, Si27 2.35, Si23 2.35, Si12 2.42", "F159": "Si11 1.60"}, "loewdin_charges_e": {"Si11": 0.69, "F159": -0.46, "mean of all atoms": 0.04}, "gap_eV": {"r²SCAN+rVV10": 1.78, "HSE06-D3(BJ)": 2.25}, "band_edges_from_the_vacuum_eV": {"r²SCAN+rVV10": {"highest_filled": -6.9, "lowest_empty": -5.12}, "HSE06-D3(BJ)": {"highest_filled": -7.28, "lowest_empty": -5.03}}, "dipole_e_Å": -1.89}, {"state": "the arriving gas", "is": "a molecule of H₂", "lengths_Å": {"H161–H162": 0.74}, "stiff_vibrations_per_cm": [4431], "bonded_neighbours_Å": {"H161": "H162 0.74", "H162": "H161 0.74"}, "loewdin_charges_e": {"H161": 0.04, "H162": 0.04, "mean of all atoms": 0.04}, "homo_lumo_gap_eV": {"r²SCAN+rVV10": 10.91, "HSE06-D3(BJ)": 11.49}}, {"state": "the path's start", "is": "a minimum", "energy_eV": -0.07, "lengths_Å": {"H161–Si11": 3.67, "H162–F159": 2.69, "H161–H162": 0.74, "Si11–F159": 1.6}, "stiff_vibrations_per_cm": [4403], "bonded_neighbours_Å": {"Si11": "F159 1.60, Si23 2.35, Si27 2.36, Si12 2.42", "F159": "Si11 1.60", "H161": "H162 0.74", "H162": "H161 0.74"}, "loewdin_charges_e": {"Si11": 0.69, "F159": -0.46, "H161": 0.03, "H162": 0.04, "mean of all atoms": 0.04}, "gap_eV": {"r²SCAN+rVV10": 1.78, "HSE06-D3(BJ)": 2.26}, "dipole_e_Å": -1.85}, {"state": "the saddle", "is": "a saddle", "energy_eV": 1.98, "lengths_Å": {"H161–Si11": 1.69, "H162–F159": 1.25, "H161–H162": 0.96, "Si11–F159": 1.99}, "angles_deg": {"H162–H161–Si11": 81, "F159–Si11–H161": 70, "H161–H162–F159": 146, "Si11–F159–H162": 63}, "imaginary_wavenumber_per_cm": 1060, "stiff_vibrations_per_cm": [1698, 2030], "bonded_neighbours_Å": {"Si11": "H161 1.69, H162 1.81, F159 1.99, Si23 2.34, Si27 2.34, Si12 2.46", "F159": "H162 1.25, Si11 1.99", "H161": "H162 0.96, Si11 1.69", "H162": "H161 0.96, F159 1.25, Si11 1.81"}, "loewdin_charges_e": {"Si11": 0.45, "F159": -0.5, "H161": -0.03, "H162": 0.34, "mean of all atoms": 0.04}, "gap_eV": {"r²SCAN+rVV10": 1.77, "HSE06-D3(BJ)": 2.25}, "dipole_e_Å": -1.67}, {"state": "the path's end", "is": "a minimum", "energy_eV": 0.54, "lengths_Å": {"H161–Si11": 1.49, "H162–F159": 0.93, "H161–H162": 3.39, "Si11–F159": 3.49}, "stiff_vibrations_per_cm": [2196, 3974], "bonded_neighbours_Å": {"Si11": "H161 1.49, Si23 2.35, Si27 2.36, Si12 2.41", "F159": "H162 0.93", "H161": "Si11 1.49", "H162": "F159 0.93"}, "loewdin_charges_e": {"Si11": 0.14, "F159": -0.45, "H161": -0.01, "H162": 0.52, "mean of all atoms": 0.04}, "gap_eV": {"r²SCAN+rVV10": 1.78, "HSE06-D3(BJ)": 2.26}, "dipole_e_Å": -1.56}, {"state": "the surface after the step", "is": "a minimum", "lengths_Å": {"H161–Si11": 1.49}, "stiff_vibrations_per_cm": [2188], "bonded_neighbours_Å": {"Si11": "H161 1.49, Si23 2.36, Si27 2.36, Si12 2.41", "H161": "Si11 1.49"}, "loewdin_charges_e": {"Si11": 0.14, "H161": -0.01, "mean of all atoms": 0.04}, "gap_eV": {"r²SCAN+rVV10": 1.79, "HSE06-D3(BJ)": 2.26}, "band_edges_from_the_vacuum_eV": {"r²SCAN+rVV10": {"highest_filled": -6.8, "lowest_empty": -5.01}, "HSE06-D3(BJ)": {"highest_filled": -7.17, "lowest_empty": -4.91}}, "dipole_e_Å": -1.75}, {"state": "the leaving gas", "is": "a molecule of HF", "lengths_Å": {"H162–F159": 0.92}, "stiff_vibrations_per_cm": [4092], "bonded_neighbours_Å": {"F159": "H162 0.92", "H162": "F159 0.92"}, "loewdin_charges_e": {"F159": -0.46, "H162": 0.53, "mean of all atoms": 0.04}, "homo_lumo_gap_eV": {"r²SCAN+rVV10": 9.74, "HSE06-D3(BJ)": 10.74}}]}, "structures": {"about": "Positions in Å of the reacting groups and the atoms that hold them, with the vacuum along +z. The slab is periodic in its plane, so two bonded atoms may be printed a cell apart. The minima and saddles are r²SCAN+rVV10's.", "the path's start": "Si11 8.40 7.68 14.98; Si12 10.82 7.68 14.98; Si23 7.77 5.77 13.77; Si27 7.77 9.61 13.78; F159 7.82 7.66 16.47; H161 9.99 9.59 17.67; H162 9.25 9.57 17.70", "the saddle": "Si11 8.26 7.69 14.93; Si12 10.72 7.69 14.97; Si23 7.78 5.74 13.73; Si27 7.78 9.64 13.73; F159 6.44 7.69 15.73; H161 8.36 7.68 16.62; H162 7.40 7.68 16.52", "the path's end": "Si11 8.39 7.69 15.00; Si12 10.80 7.69 14.97; Si23 7.78 5.78 13.78; Si27 7.78 9.60 13.77; F159 5.76 5.67 16.12; H161 7.88 7.69 16.40; H162 5.85 5.00 16.76"}, "run_times": ["relaxations with the learned potential PET-MAD and D3(BJ) (160 atoms): 35 s on 8 vCPUs (AMD EPYC).", "search for the step's paths with the learned potential PET-MAD and D3(BJ) (162 atoms): 2,225 s on 16 vCPUs (Intel Xeon).", "r²SCAN+rVV10 relaxation in our DFT code, with the learned potential PET-MAD choosing the steps, 5 runs (160 to 162 atoms): 86 to 194 s each on 16 vCPUs (AMD EPYC, Intel Xeon).", "r²SCAN+rVV10 single point in our DFT code, with a search for lower electronic states, 8 runs (160 to 162 atoms): 186 to 298 s each on 16 vCPUs (AMD EPYC, Intel Xeon).", "r²SCAN+rVV10 relaxation of a molecule in our DFT code, with the learned potential PET-MAD choosing the steps, 2 runs (2 atoms): 16 to 30 s each on 8 vCPUs (AMD EPYC).", "r²SCAN+rVV10 single point of a molecule in our DFT code, with a search for lower electronic states, 2 runs (2 atoms): 23 to 32 s each on 8 vCPUs (AMD EPYC, Intel Xeon).", "r²SCAN+rVV10 search for saddles and their ends in our DFT code, with the learned potential PET-MAD choosing the steps (162 atoms): 1,434 s on 16 vCPUs (AMD EPYC).", "rev-vdW-DF2 single point of a molecule in our DFT code, with a search for lower electronic states, 2 runs (2 atoms): 13 to 17 s each on 8 vCPUs (AMD EPYC, Intel Xeon).", "RPBE single point of a molecule in our DFT code, with a search for lower electronic states, 2 runs (2 atoms): 9 to 11 s each on 8 vCPUs (AMD EPYC, Intel Xeon).", "HSE06-D3(BJ) single point of a molecule in our DFT code, with a search for lower electronic states, 2 runs (2 atoms): 13 to 20 s each on 8 vCPUs (AMD EPYC, Intel Xeon).", "ωB97M-V single point of a molecule in our DFT code, with a search for lower electronic states, 2 runs (2 atoms): 52 to 84 s each on 8 vCPUs (AMD EPYC, Intel Xeon).", "rev-vdW-DF2 single point in our DFT code, with a search for lower electronic states (160 atoms): 122 s on 16 vCPUs (AMD EPYC).", "RPBE single point in our DFT code, with a search for lower electronic states (160 atoms): 115 s on 16 vCPUs (Intel Xeon).", "HSE06-D3(BJ) single point in our DFT code, with a search for lower electronic states (160 atoms): 29 s on one H200.", "ωB97M-V single point in our DFT code, with a search for lower electronic states (160 atoms): 92 s on one H200.", "rev-vdW-DF2 single points on 4 structures in our DFT code, with a search for lower electronic states (162 atoms): 634 s on 16 vCPUs (AMD EPYC).", "RPBE single points on 4 structures in our DFT code, with a search for lower electronic states (162 atoms): 455 s on 16 vCPUs (AMD EPYC).", "HSE06-D3(BJ) single points on 4 structures in our DFT code, with a search for lower electronic states (162 atoms): 132 s on one H200.", "ωB97M-V single points on 4 structures in our DFT code, with a search for lower electronic states (162 atoms): 348 s on one H200.", "r²SCAN+rVV10 force constants by finite differences in our DFT code, 5 runs (160 to 162 atoms): 686 to 1,351 s each on 16 vCPUs (AMD EPYC, Intel Xeon).", "r²SCAN+rVV10 force constants by finite differences in our DFT code, 2 runs (2 atoms): 34 to 52 s each on 8 vCPUs (AMD EPYC, Intel Xeon).", "single points of a molecule or a capped cluster in HSE06-D3(BJ), ωB97M-V, r²SCAN+rVV10, in a triple-zeta basis, in our DFT code, 7 runs (2 to 16 atoms): 5 to 16 s each on 8 vCPUs (AMD EPYC, Intel Xeon).", "CCSD(T) of a molecule or a capped cluster in a triple-zeta basis, with MP2 in a quadruple-zeta one, in our DFT code, 7 runs (2 to 16 atoms): 7 to 110 s each on 8 vCPUs (AMD EPYC, Intel Xeon)."]}